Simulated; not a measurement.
{"formula": "YWO4Br", "space_group": "P-1", "property": "spin–orbit splittings at the band edges", "method": {"name": "r²SCAN with spin–orbit coupling", "program": "dft", "known_error": "In our tests on 11 semiconductors with no atom heavier than tellurium, r²SCAN's split-off energies were typically 5% under the measured ones (in Carrier and Wei, arXiv:cond-mat/0403409), while its gaps are usually too narrow, and its spin splittings have had only one test against measurement (Sakano et al., arXiv:1205.3005)."}, "notes": ["The bands, and so the gap, were made self-consistent with spin–orbit coupling, with no atom moved.", "The crystal has an inversion, which with time reversal keeps every level twofold, so no band's spins are split.", "Coordinates of k are in the reciprocal axes of the conventional cell.", "The remaining notes are on the crystal's structure and ground state.", "The gap in r²SCAN is typically 20 to 30% too narrow, by our tests."], "structure": {"cell": {"a": 6.967, "b": 7.25, "c": 10.884, "alpha": 102.76, "beta": 108.29, "gamma": 94.81}, "sites": [["Y", "2i", 0.1239, 0.337, 0.2342], ["Y", "2i", 0.1676, 0.1025, 0.7313], ["W", "2i", 0.224, 0.8166, 0.1329], ["W", "2i", 0.2675, 0.5847, 0.6252], ["O", "2i", 0.092, 0.0092, 0.1839], ["O", "2i", 0.1468, 0.6303, 0.1976], ["O", "2i", 0.1579, 0.7791, 0.7025], ["O", "2i", 0.1526, 0.7371, 0.9573], ["O", "2i", 0.1608, 0.5024, 0.4474], ["O", "2i", 0.2284, 0.3946, 0.6966], ["O", "2i", 0.4669, 0.349, 0.3337], ["O", "2i", 0.4919, 0.8885, 0.2038], ["Br", "2i", 0.2364, 0.9894, 0.478], ["Br", "2i", 0.3142, 0.2786, 0.0177]], "relaxed_in": "r²SCAN", "starting_structure": "a calculated one from the Materials Project"}, "values": {"r²SCAN_gap_without_the_coupling_eV": 2.99, "r²SCAN_gap_with_the_coupling_eV": 2.95, "valence_top_at": "zone-boundary point k = (0, 0.5, −0.5)", "conduction_bottom_at": "zone-boundary point k = (0.5, 0, −0.5)", "valence_spin_splitting_meV": 0, "valence_spin_splitting_coefficient_α_eV_Å": 0, "conduction_spin_splitting_meV": 0, "conduction_spin_splitting_coefficient_α_eV_Å": 0}, "ground_state": {"method": "r²SCAN", "program": "dft", "energy_above_hull_meV_per_atom": 0, "magnetic_order": "none"}, "notes_on_the_results": {"notes": ["Without the coupling, neither edge is a threefold level that lies clear of the other bands, so no split-off energy is given."]}, "run_times": {"this_property": ["r²SCAN+SOC single point with band energies (28 atoms, 24 k-points, with a search for the band edges over many further k-points): 50 s on 16 vCPUs (AMD EPYC)."]}}